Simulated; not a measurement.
{"formula": "BaCaMoF7", "space_group": "P2_1/c", "property": "orbital make-up of the electronic states", "method": {"name": "r²SCAN+U (U = 2.7 eV on Mo), with Löwdin's projections of the states", "program": "our DFT code", "known_error": "In our tests on eleven compounds of Cr to Ni, VASP's U, which acts on other orbitals than our DFT code's, gave the d states 1 to 9 points more of the valence edge, in one made the lowest empty state another band's, and moved the d states' centre up by up to 0.4 eV and the anion's p down by up to 0.6 in the five where those were compared, while another choice of orbitals often changes a share by 10 to 60% of itself."}, "notes": ["Our DFT code projects the states on free atoms' orbitals, made orthogonal by Löwdin's method, and our own script averages over energy, so counts and shares are approximate.", "A shell's centre is the mean energy of the middle 80% of its filled states, over all its element's atoms, and its marks are the means around their 10% and 90% points. Its count includes its share of the bonds, so a formally empty shell has one too.", "What a shell has below the lowest energy that is counted, as in the 2s bands of N, O and F, is left out, so its count can be short.", "Energies are from the valence-band top, and states are counted down to −12 eV, or −17 for Ba 5p. A shell may have gaps between its marks, so its centre is a mean and needn't be a level. Weight in a distant band can pull a mark far out, and the centre too.", "The U lowers the filled states of the shell that it acts on and raises the empty ones, so these figures depend on its size.", "The shares of the highest filled and the lowest empty state are means over any states that are degenerate with them. Those within 0.3 eV can differ, since a flatter band nearby can outweigh that state.", "The rest of the states lies in shells that aren't named, such as most elements' outer s, or in no orbital, as between the atoms. At the lowest empty state it is so large that the named shells are a poor description. Most metals' empty p shells aren't projected on, so their neighbours' counts and shares take in part of that weight.", "The empty d shells of Ba and Ca are projected on for the shares, and not for the counts.", "The d shells of Ba and Ca are wide enough to take in part of the neighbours' states, so their weight in the filled states can be too high.", "These states are calculated without spin–orbit coupling, which would split Ba 5p.", "The remaining notes are on the crystal's structure and ground state.", "The gap in r²SCAN+U may be too narrow, but a U on Mo or W can also open a gap in a crystal that is really a metal.", "r²SCAN+U can choose the wrong magnetic order, or give one to a crystal that really has none."], "caution": "The crystal's structure or ground state is in some doubt; see the notes after the results.", "values": {"filled_shells": {"Ba 5p": {"electrons_per_atom": 5.9, "centre_eV": -10.97, "lower_mark_eV": -11.1, "upper_mark_eV": -10.1}, "Mo 4d": {"electrons_per_atom": 3.9, "centre_eV": -2.42, "lower_mark_eV": -5.7, "upper_mark_eV": 0.0}, "F 2p": {"electrons_per_atom": 5.7, "centre_eV": -4.05, "lower_mark_eV": -5.5, "upper_mark_eV": -2.8}}, "shares_within_0.3_eV_of_the_valence_band_top_percent": {"Mo 4d": 69, "F 2p": 28, "the rest": 2}, "shares_within_0.3_eV_of_the_conduction_band_bottom_percent": {"Mo 4d": 82, "F 2p": 9, "Ba 5d": 2, "Ca 3d": 2, "the rest": 4}, "shares_of_the_highest_filled_state_percent": {"Mo 4d": 68, "F 2p": 30, "the rest": 2}, "shares_of_the_lowest_empty_state_percent": {"Mo 4d": 21, "F 2p": 4, "Ba 5d": 3, "Ca 3d": 2, "the rest": 69}, "other_spins_edge_below_the_valence_band_top_eV": 2.5, "other_spins_edge_above_the_conduction_band_bottom_eV": 0.0, "top_and_bottom_have_opposite_spins": false}, "structure": {"cell": {"a": 5.709, "b": 10.952, "c": 9.654, "beta": 90.91}, "sites": [["Ba", "4e", 0.2264, 0.1512, 0.4772], ["Ca", "4e", 0.198, 0.5724, 0.3594], ["Mo", "4e", 0.3063, 0.6558, 0.704], ["F", "4e", 0.0053, 0.7432, 0.7758], ["F", "4e", 0.086, 0.5177, 0.1476], ["F", "4e", 0.1581, 0.508, 0.602], ["F", "4e", 0.2137, 0.7361, 0.519], ["F", "4e", 0.3869, 0.1067, 0.8908], ["F", "4e", 0.4139, 0.5577, 0.8746], ["F", "4e", 0.4891, 0.6928, 0.2749]], "relaxed_in": "r²SCAN+U (U = 2.7 eV on Mo)", "starting_structure": "a calculated one from the Alexandria database"}, "ground_state": {"method": "r²SCAN+U", "program": "our DFT code", "energy_above_hull_meV_per_atom": 24, "magnetic_order": "ferromagnetic", "kind_of_order_is_decided_in_this_method": false}, "notes_on_the_results": {"notes": ["The highest energy at which Ba 5p holds most of the states is −10.80 eV, and the next band begins 4.75 eV above that.", "The remaining notes are on the crystal's structure and ground state.", "The magnetic order is undecided, since the lowest states are too close to rank with confidence."]}, "run_times": {"this_property": ["Our DFT code, r²SCAN+U single point with density of states, 2 runs (40 atoms, 45 k-points, 300-point k-mesh for the density of states, spin-polarised): 11 to 14 min each on 16 vCPUs (AMD EPYC).", "Of these, the runs added for the analysis of the shells (methods run: r²SCAN+U) used 2.9 vCPU-hours.", "Of these, the runs added for the analysis of the band edges (methods run: r²SCAN+U) used 3.8 vCPU-hours.", "A calculation may also rest on runs that weren't added for it."]}}